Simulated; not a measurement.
{"formula": "Bi2ZnNiO6", "space_group": "P2_1/c", "property": "orbital make-up of the electronic states", "method": {"name": "r²SCAN+U (U = 2.4 eV on Ni), with Löwdin's projections of the states", "program": "our DFT code", "known_error": "In our tests on eleven compounds of Cr to Ni, VASP's U, which acts on other orbitals than our DFT code's, gave the d states 1 to 9 points more of the valence edge, in one made the lowest empty state another band's, and moved the d states' centre up by up to 0.4 eV and the anion's p down by up to 0.6 in the five where those were compared, while another choice of orbitals often changes a share by 10 to 60% of itself."}, "notes": ["Our DFT code projects the states on free atoms' orbitals, made orthogonal by Löwdin's method, and our own script averages over energy, so counts and shares are approximate.", "A shell's centre is the mean energy of the middle 80% of its filled states, over all its element's atoms, and its marks are the means around their 10% and 90% points. Its count includes its share of the bonds, so a formally empty shell has one too.", "What a shell has below the lowest energy that is counted, as in the 2s bands of N, O and F, is left out, so its count can be short.", "In our tests against measurement (in arXiv:1505.05245 and arXiv:2007.11150), r²SCAN put the d states of Zn and Cd 1.6 to 3.2 eV too high.", "Energies are from the Fermi level, and states are counted down to −12 eV, or −17 for Bi 6s and Zn 3d. A shell may have gaps between its marks, so its centre is a mean and needn't be a level. Weight in a distant band can pull a mark far out, and the centre too.", "The U lowers the filled states of the shell that it acts on and raises the empty ones, so these figures depend on its size.", "Densities of states are of both spins, and are converged to about 5%, except beside narrow peaks and in dips. Those at the Fermi level are averaged over about 0.1 eV, so beside a steep edge they take in its tail.", "The rest of the states lies in shells that aren't named, such as most elements' outer s, or in no orbital, as between the atoms. Most metals' empty p shells aren't projected on, so their neighbours' counts and shares take in part of that weight.", "These states are calculated without spin–orbit coupling, which would split Bi 6p.", "The remaining notes are on the crystal's structure and ground state.", "r²SCAN+U can choose the wrong magnetic order, or give one to a crystal that really has none."], "caution": "The crystal's structure or ground state is in some doubt; see the notes after the results.", "structure": {"cell": {"a": 5.349, "b": 5.682, "c": 9.408, "beta": 123.74}, "sites": [["Bi", "4e", 0.2178, 0.058, 0.7335], ["Zn", "2a", 0, 0, 0], ["Ni", "2d", 0.5, 0, 0.5], ["O", "4e", 0.1287, 0.1788, 0.4543], ["O", "4e", 0.2339, 0.6965, 0.4198], ["O", "4e", 0.3898, 0.0646, 0.257]], "relaxed_in": "r²SCAN+U (U = 2.4 eV on Ni)", "starting_structure": "a calculated one from the Open Quantum Materials Database"}, "values": {"filled_shells": {"Bi 6s": {"electrons_per_atom": 1.5, "centre_eV": -9.04, "lower_mark_eV": -10.7, "upper_mark_eV": -1.4}, "Bi 6p": {"electrons_per_atom": 1.2, "centre_eV": -4.68, "lower_mark_eV": -6.3, "upper_mark_eV": -2.3}, "Zn 3d": {"electrons_per_atom": 9.9, "centre_eV": -5.27, "lower_mark_eV": -6.2, "upper_mark_eV": -3.2}, "Ni 3d": {"electrons_per_atom": 8.2, "centre_eV": -3.28, "lower_mark_eV": -5.8, "upper_mark_eV": -1.4}, "O 2p": {"electrons_per_atom": 5.0, "centre_eV": -3.37, "lower_mark_eV": -6.3, "upper_mark_eV": -1.1}}, "states_at_the_fermi_level_per_eV_per_atom": 0.079, "mean_states_per_eV_per_atom_in_ranges_from_the_fermi_level": {"−1.5 to 0 eV": 0.39, "−0.3 to 0 eV": 0.34, "0 to 0.3 eV": 0.34, "0 to 1.5 eV": 0.13}, "shares_at_the_fermi_level_percent": {"O 2p": 68, "Bi 6s": 21, "Ni 3d": 4, "Bi 6p": 3, "Zn 3d": 1, "the rest": 3}, "states_at_the_fermi_level_per_eV_per_atom_of_its_element": {"Bi 6s": 0.084, "Bi 6p": 0.012, "Zn 3d": 0.008, "Ni 3d": 0.031, "O 2p": 0.09}}, "ground_state": {"method": "r²SCAN+U", "program": "our DFT code", "energy_above_hull_meV_per_atom": 89, "magnetic_order": "antiferromagnetic"}, "notes_on_the_results": {"notes": ["Within 1.5 eV of the Fermi level the density of states, per eV and atom and averaged over about 0.1 eV, is highest (0.83) at the lower end of that range. Within 1.5 eV of the Fermi level it is lowest (0.000) at the upper end of that range.", "The remaining notes are on the crystal's structure and ground state.", "The electrons with a U may settle in several states, and this is the lowest that a search found in this cell.", "The crystal comes out as a metal with its U, which suits insulators: a U favours moments, and an order of charges or orbitals that would open a gap can be missed."]}, "run_times": {"this_property": ["Our DFT code, r²SCAN+U single point with density of states (20 atoms, 210 k-points, 1,296-point k-mesh for the density of states, spin-polarised): 4.1 min on 16 vCPUs (AMD EPYC)."]}}